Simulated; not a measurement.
{"property": "formation energy and charge levels of a defect in a 2D semiconductor or insulator", "host": "monolayer WSe₂ (2H) under 2% biaxial tension", "formula": "WSe2", "defect": "S on a site of Se", "symbol": "S_Se", "series": ["Atoms on a site of Se, in monolayer WSe₂ under 2% biaxial tension, with what is put in changing", "S_Se in monolayer WSe₂, with the biaxial strain changing"], "method": "Plane-wave PAW DFT in our DFT code, on a free-standing monolayer that repeats only in its plane, with no symmetry and no vibrations. r²SCAN+rVV10 made 48 rough relaxations in a cell of 48 sites at one k-point, from different sites, remade bonds, random moves and net spins, and from the lowest neutral shapes among 120 relaxations in a learned potential. The search had no starts from the learned potential PET-MAD. In 3,051 other cases its starts gave a neutral form over 0.1 eV (4% of a typical gap) below the other first starts' in 1.0%, and such a form of another defect in 2.4%. That test covered only neutral states. r²SCAN+rVV10 relaxed the lowest few at each charge in the main cell of 108 sites at Γ, and HSE06, which has no dispersion here, relaxed the lowest few of those, and each charge's shape at the next. r²SCAN+rVV10 also tried HSE06's lowest. rev-vdW-DF2 relaxed only r²SCAN+rVV10's lowest, or failing that HSE06's. Each of these three functionals has its own lattice, which is strained and held. Forces were brought under 0.025 eV/Å. The charges from −2 to +2 were tried. The screened hybrid is a single point on HSE06's structure. It is r²SCAN with a share of exact exchange that follows the sheet's calculated screening, from 6% at short range to 100% at long range. Spin–orbit coupling is only in the values that name it, which are single points with any moment along the normal. Each listed charge's lowest state in the main cell was tested by our DFT code's search for lower electronic states. A charged cell is corrected to a lone defect by our own form of the dielectric-slab correction (after Komsa and others, Phys. Rev. X 4, 031044), with r²SCAN+rVV10's static polarisabilities and the far atoms' potentials.", "lab_check_and_known_error": "This kind missed its lab check for levels, sites and ionisation energies, and passed it for the type of doping. The levels were measured by tunnelling in Mo and W dichalcogenides on substrates, while these sheets are free, and are themselves uncertain by 0.1 to 0.35 eV. With spin–orbit shifts added, HSE06's one-electron levels missed 21 measured depths by 0.30 eV on average (14% of the gap, against a mark of 10%), mostly by being shallower, and ordered 87% of clearly different pairs rightly. Its charge transition levels missed 12 by 0.29 eV (15%), the screened hybrid's by 0.27 (14%), and both ordered only 55% rightly. HSE06 had the measured type of doping in 24 of 26 cases, and the site, shape or spin in 10 of 14, some of them measured on thicker crystals, and two hosts' ionisation energies missed by 3% on average. Before doubtful measurements were set aside those were 25 of 29, 10 of 15 and, for three hosts, 6%. No formation energy was checked against a measurement. In r²SCAN+rVV10, and mostly in Mo and W dichalcogenides, a cell about twice as large moved formation energies and levels by 0.02 eV on average (under 1% of the mean energy or gap), though a shallow carrier's can move by 0.2. In that functional VASP repeated 49 formation energies to 0.02 eV on average (0.7% of their mean size), and 99 levels to under 0.01 eV (0.3% of the gap). In 59 cases from across this kind, a search with three times the starts found an HSE06 state that was over 0.1 eV lower (4% of a typical gap) at 10 of 195 charges, by up to 0.85 eV, though at none in a Mo or W dichalcogenide.", "definitions": "A defect counts as named while its guests stay near their sites and no other atom leaves its own by most of a bond. Other defects of the same atoms, such as swaps, weren't searched in full. Charge transition levels are thermodynamic, between the lowest shapes and spins found at each charge, and include the weakly screened energy of charging a sheet in vacuum. Of the band gaps, only the screened hybrid's and G₀W₀'s have that energy too, so a level just beyond another method's edge (a negative depth) can be inside a free sheet's gap. The screened hybrid's depths can be a few tenths of an eV too large, as its gap is mostly wider than G₀W₀'s and lacks spin–orbit coupling. A substrate or a dielectric would narrow the gap, and make donors and acceptors shallower. A carrier spreads over the cell if its mean weight on the outer half of the atoms is over 60% of that on all. A charge that is only such a carrier isn't counted, and a method that doesn't hold a charge has no value for its levels. A defect that is positive at mid-gap acts as a donor, and one that is negative as an acceptor, while a neutral one may still be a deep trap. There two charges are given where a level lies within 0.1 eV, and a neutral defect's spread carrier counts as given up. The screening length is 2π times the in-plane polarisability. One-electron levels are Kohn–Sham eigenvalues above that method's valence band, aligned by the far atoms with no charge correction. They're among the ten bands on either side of the last filled one, less those that spread over the cell. Without spin or spin–orbit coupling each holds two electrons. HSE06's solid reservoirs have r²SCAN+rVV10's cells, which are scaled to its own minimum unless they hold layers, chains or molecules. In a limit that is rich in one of the host's elements, the monolayer sets the other's, and no further compound is considered. A method in which the monolayer is unstable against its elements has no such limits. Heights count from the bent sheet, and nearest atoms are in Å from the defect's middle, with z along the normal. Moments are Hirshfeld's. A small v is a vacancy.", "notes": ["At the charge +2, r²SCAN+rVV10 didn't hold a further hole at the defect.", "At the charge +1, r²SCAN+rVV10 didn't hold a further hole at the defect.", "At the charge -1, r²SCAN+rVV10 didn't hold a further electron at the defect.", "At the charge -2, r²SCAN+rVV10 didn't hold a further electron at the defect."], "host_values": {"lattice_constants_Å": {"HSE06": [3.353], "r²SCAN+rVV10": [3.365], "rev-vdW-DF2": [3.37]}, "bonds_in_HSE06_Å": {"W–Se": [2.54]}, "band_gap_eV": {"HSE06": 1.79, "screened hybrid": 2.29, "r²SCAN+rVV10": 1.46, "rev-vdW-DF2": 1.37, "r²SCAN+rVV10 with spin–orbit coupling": 1.17}, "valence_band_from_the_vacuum_eV": {"HSE06": -5.56, "screened hybrid": -5.84, "r²SCAN+rVV10": -5.44, "rev-vdW-DF2": -5.41, "r²SCAN+rVV10 with spin–orbit coupling": -5.17}, "static_screening_length_in_r²SCAN+rVV10_Å": 45.5, "formation_energy_eV_per_formula_unit": {"HSE06": -1.91, "r²SCAN+rVV10": -1.59, "rev-vdW-DF2": -1.45}}, "formation_energy_when_neutral_eV": {"from α-S and solid Se (P3_121)": {"HSE06": -0.31, "r²SCAN+rVV10": -0.38, "rev-vdW-DF2": -0.43}, "on the two limits": "They are lower bounds, since a guest's own compounds with the host's elements may form first, which can raise them by several eV.", "W-rich, with S from α-S": {"HSE06": -1.27, "r²SCAN+rVV10": -1.17, "rev-vdW-DF2": -1.15}, "Se-rich, with S from α-S": {"HSE06": -0.31, "r²SCAN+rVV10": -0.38, "rev-vdW-DF2": -0.43}}, "charge_with_the_Fermi_level_at_mid_gap": {"HSE06": "0", "screened hybrid": "0", "r²SCAN+rVV10": "0", "rev-vdW-DF2": "0"}, "charges_stable_within_the_gap": {"HSE06": [0], "screened hybrid": [0]}, "charge_transition_levels": [], "agreement_of_the_methods": "HSE06, r²SCAN+rVV10 and rev-vdW-DF2 agree on the sign of the formation energy from the elements, and span 0.12 eV, or 28% of the largest. HSE06, screened hybrid, r²SCAN+rVV10 and rev-vdW-DF2 agree on its charge at mid-gap.", "states": [{"charge": 0, "method": "HSE06", "net_spin_μB": 0, "structure": "One S lies 0.17 Å inwards from a site of Se, with 3 W at 2.41 Å.", "Bader_charges_e": ["S -0.81"], "one_electron_levels_in_the_gap_eV": {"HSE06": [], "r²SCAN+rVV10 with spin–orbit coupling": []}, "nearest_atoms": ["S 0.00 0.00 1.45", "W 0.00 -1.90 -0.03", "W -1.65 0.95 -0.03", "W 1.65 0.95 -0.03", "Se 0.00 0.00 -1.71", "Se 1.66 -2.88 1.62", "Se 3.33 0.00 1.62", "Se -3.33 0.00 1.62", "Se -1.66 -2.88 1.62", "Se -1.67 2.88 1.62", "Se 1.66 2.88 1.62"]}], "run_times": ["r²SCAN+rVV10 single point in our DFT code (48 atoms): 22 s on 4 vCPUs (AMD EPYC).", "r²SCAN+rVV10 rough relaxations of the search, up to eight in turn, in our DFT code, 13 runs (48 atoms): 39 to 1,336 s each on 4 vCPUs (AMD EPYC, AMD EPYC 9755, Intel Xeon).", "relaxations with a learned potential, and not DFT (48 atoms): 6 s on one shared H100.", "r²SCAN+rVV10 single point in our DFT code, 3 runs (108 atoms): 34 to 87 s each on 16 vCPUs (AMD EPYC, AMD EPYC 9755).", "r²SCAN+rVV10 relaxation in our DFT code, 6 runs (108 atoms): 101 to 424 s each on 16 vCPUs (AMD EPYC 9755).", "HSE06 single point in our DFT code (108 atoms): 14 s on one H200.", "HSE06 relaxation in our DFT code (108 atoms): 16 s on one H100.", "HSE06 search for a lower electronic state in our DFT code (108 atoms): 49 s on one H100.", "r²SCAN+rVV10 search for a lower electronic state in our DFT code (108 atoms): 654 s on 16 vCPUs (AMD EPYC 9755).", "screened hybrid single point in our DFT code (108 atoms): 32 s on one H200.", "screened hybrid single point with a search for a lower electronic state in our DFT code (108 atoms): 42 s on one H100.", "rev-vdW-DF2 single point in our DFT code (108 atoms): 33 s on 16 vCPUs (AMD EPYC).", "rev-vdW-DF2 relaxation with a search for a lower electronic state in our DFT code (108 atoms): 97 s on 16 vCPUs (AMD EPYC 9755).", "r²SCAN+rVV10 spin–orbit single point in our DFT code (108 atoms): 16 s on one H200.", "r²SCAN+rVV10 spin–orbit single point with a search for a lower electronic state in our DFT code (108 atoms): 20 s on one H100."]}